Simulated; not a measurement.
{"material": "amorphous Al₄₅Si₃₅Ti₁₃Ba₇ oxide", "nominal_atomic_percent": {"Al": 16.64, "Ba": 2.59, "O": 63.03, "Si": 12.94, "Ti": 4.81}, "how_its_cells_were_made": "The learned potential PET-MAD-S 1.6 cooled 6 melts of about 100 atoms (starting temperature 3700 to 4400 K) at 82 to 97 K/ps, with its pressure corrected to DFT's, to 45% of their starting temperature, and then to 300 K in a few ps. VASP, in r²SCAN+rVV10 without spin, then relaxed each glass's atoms and volume at 0 K. Springs kept the hot anions from pairing. So fast a quench leaves more disorder than a real glass has, and the composition may really crystallise or unmix.", "cell": "Number 5 of 6. One cell's values scatter about the glass's.", "atoms_in_the_cell": {"Al": 18, "Ba": 2, "O": 65, "Si": 13, "Ti": 5}, "structure": {"method": "A learned potential's quench, last relaxed in r²SCAN+rVV10 by our DFT code.", "cubic_cell_side_angstrom": 10.974, "positions_angstrom": {"Al": [[2.72, 5.1, 6.39], [4.49, 2.38, 10.76], [1.23, 10.2, 1.23], [2.85, 1.1, 2.21], [6.64, 8.24, 7.69], [9.83, 8.77, 1.36], [2.4, 6.83, 10.47], [8.13, 1.98, 6.3], [9.73, 8.33, 4.21], [1.0, 2.29, 10.93], [8.89, 10.51, 7.52], [2.4, 1.13, 6.59], [5.04, 10.9, 10.85], [9.56, 4.36, 10.12], [1.64, 10.23, 4.38], [8.21, 6.33, 2.0], [6.99, 9.85, 5.57], [4.15, 4.9, 1.18]], "Ba": [[9.18, 5.23, 6.73], [4.46, 8.53, 2.68]], "O": [[2.55, 9.59, 0.31], [10.07, 3.3, 2.81], [7.54, 2.86, 2.21], [4.0, 1.98, 6.63], [7.63, 0.33, 6.36], [10.41, 3.64, 8.69], [8.75, 0.83, 3.25], [0.59, 8.4, 1.73], [5.84, 9.66, 0.74], [3.48, 1.94, 3.54], [8.87, 10.55, 9.32], [6.95, 2.98, 7.09], [10.82, 1.36, 9.81], [5.98, 1.38, 10.42], [10.09, 7.06, 5.3], [9.48, 1.6, 7.42], [10.95, 3.7, 0.33], [4.56, 3.31, 9.1], [2.22, 10.46, 2.72], [6.42, 6.57, 7.2], [0.28, 9.13, 4.34], [9.33, 7.55, 2.65], [10.56, 10.22, 7.08], [5.29, 3.64, 0.66], [0.67, 6.68, 10.37], [1.26, 1.92, 7.69], [8.01, 9.0, 6.97], [2.65, 6.9, 1.25], [3.09, 10.53, 7.13], [3.13, 9.27, 4.82], [10.52, 10.33, 0.54], [1.53, 0.73, 5.18], [0.48, 5.6, 2.21], [4.7, 4.68, 6.59], [6.64, 8.4, 9.4], [4.01, 1.02, 0.87], [10.52, 8.02, 8.41], [7.99, 3.6, 10.23], [5.06, 5.99, 2.21], [7.05, 7.17, 1.0], [3.68, 6.85, 6.46], [3.38, 5.29, 10.46], [8.28, 9.7, 1.75], [2.76, 4.16, 4.92], [2.44, 4.62, 8.07], [8.54, 2.85, 4.86], [9.2, 5.2, 1.05], [5.56, 6.44, 4.7], [1.07, 5.74, 6.19], [3.14, 7.94, 9.36], [4.12, 10.45, 9.47], [1.38, 9.87, 9.02], [9.35, 5.91, 9.32], [5.55, 9.05, 6.44], [3.03, 4.09, 2.22], [1.55, 8.42, 6.79], [1.35, 1.17, 1.19], [6.39, 10.39, 3.83], [1.88, 7.08, 3.74], [8.63, 1.26, 0.37], [7.45, 5.46, 3.29], [9.32, 8.04, 10.82], [2.55, 2.87, 10.31], [8.45, 9.46, 4.42], [5.18, 3.95, 3.85]], "Si": [[7.89, 10.43, 3.17], [3.56, 3.54, 3.68], [8.7, 2.48, 3.28], [5.17, 6.22, 6.26], [3.13, 4.09, 9.36], [10.47, 4.44, 1.73], [1.36, 6.98, 2.22], [10.77, 2.14, 8.24], [2.84, 9.51, 9.7], [10.24, 7.17, 9.75], [5.86, 5.37, 3.47], [0.52, 9.19, 7.83], [9.62, 0.34, 10.5]], "Ti": [[5.18, 3.05, 7.3], [7.23, 2.54, 0.41], [0.94, 7.28, 5.36], [3.55, 9.0, 6.49], [7.23, 8.64, 0.07]]}}, "density": {"method": "The volume that VASP's r²SCAN+rVV10 gave after the learned potential's quench.", "known_error": "It was 4% from the measured density (root mean square) in 45 oxide glasses and dense films.", "g_per_cm3": 3.02}, "thermal_conductivity": {"method": "Calculated by the harmonic theory of Allen and Feldman, in r²SCAN+rVV10 without spin, by our plane-wave PAW DFT code. That relaxed the cell's atoms again at its volume, to 0.003 eV/Å, and found its force constants by perturbation theory, at 500 eV and Γ. They were interpolated to 4×4×4 wavevectors, with the long-ranged forces of the Born charges. A mode's diffusivity sums its couplings to the others by the heat flux, and we gave that sum's delta function a Gaussian's standard deviation of 1.4 meV, which is four spacings of the lower half of the modes. The modes have Bose–Einstein statistics, and the structure is frozen at every temperature. Anharmonicity, the long free paths of sound waves, any electrons' heat and a film's interfaces are left out.", "known_error": "It usually reads low, and it failed its check on films. For about 55 bulk oxide glasses at room temperature, it gave a median 0.8 of the measured value, and 0.65 to 1.1 for eight in ten. About a quarter of those were measured as diffusivities, which we multiplied by our own heat capacities. For 19 oxide and nitride films the median was 0.8 too, but that range was 0.5 to 1.6, and it predicted the changes between one laboratory's films no better than assuming none. In–Zn and In–Ga–Zn oxides read 0.45 to 0.75, and no oxide of Hf or Zr could be checked. Other temperatures are nearly unchecked, and the cold values can be much lower still, as Si₃N₄'s was at 100 K.", "at_300_k_w_per_m_k": 0.951, "along_x_y_and_z_at_300_k_w_per_m_k": [0.857, 0.952, 1.04], "by_temperature_w_per_m_k": {"100 K": 0.442, "150 K": 0.638, "200 K": 0.777, "250 K": 0.877, "300 K": 0.951, "400 K": 1.05, "500 K": 1.11, "600 K": 1.15}}, "dielectric_response": {"method": "Perturbation theory in r²SCAN+rVV10 by our DFT code, on a shifted 2×2×2 mesh, with the ions' part from the harmonic modes at Γ. One soft mode can dominate that part in a cell.", "known_error": "These weren't themselves checked against measurements. In 356 oxide cells both constants were a median 2% above those of a method in VASP, whose static constant erred by about 25% against measured oxides. That one was 1.6 to 1.8 times too high for five of nine films with much La or Zr, and only 0.4 to 0.6 of the four highest measured constants, those of Nb₂O₅, SrTa₂O₆, LaLuO₃ and a bismuth borate.", "electronic_dielectric_constant": 2.77, "static_dielectric_constant": 7.54, "mean_born_charges_e": {"Al": 2.81, "Ba": 2.75, "O": -1.8, "Si": 3.23, "Ti": 3.76}}, "run_times": ["r²SCAN+rVV10 relaxation, perturbation theory with a field and Allen–Feldman sums in our DFT code (103 atoms): 471 s on 16 vCPUs (AMD EPYC)."]}